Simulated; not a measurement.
{"formula": "Zr3Ni2", "space_group": "P4/mbm", "property": "Bader charges", "method": {"name": "r²SCAN, with Bader's analysis of the density", "program": "our DFT code", "known_error": "In our tests on over 100 crystals, our DFT code's and VASP's mean charges of an element differed by 0.01 e in the median, and by about 0.3 e at most, in perchlorates, where our DFT code's match a calculation with all the electrons."}, "notes": ["Sites are numbered by element in the order of the structure's list, and are given only where an element's atoms differ by 0.05 e or more.", "A Bader charge is not an oxidation state: in a salt it's usually smaller, and in an alloy it also counts how the atoms share the space.", "Our own script averages the atoms' charges, and gives any maximum of the density on a bond between two like atoms of a non-metal or metalloid to those atoms.", "Electrons between the atoms, as in an electride, count as an atom's unless the density has a maximum there."], "structure": {"cell": {"a": 7.334, "c": 3.301}, "sites": [["Zr", "2a", 0, 0, 0], ["Zr", "4h", 0.1661, 0.6661, 0.5], ["Ni", "4g", 0.3762, 0.8762, 0]], "relaxed_in": "r²SCAN", "starting_structure": "a calculated one from the Open Quantum Materials Database"}, "values": {"mean_charges_e": {"Zr": 1.07, "Ni": -1.61}, "charges_of_unlike_sites_e": {"Zr1": 0.69, "Zr2": 1.27}, "mean_basin_volumes_Å3": {"Zr": 16.7, "Ni": 19.4}}, "ground_state": {"method": "r²SCAN", "program": "our DFT code", "energy_above_hull_meV_per_atom": 57, "magnetic_order": "none"}, "run_times": {"this_property": ["Our DFT code, r²SCAN single point with Bader charges (10 atoms, 500 k-points): 40 s on 4 vCPUs (AMD EPYC)."]}}